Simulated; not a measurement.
{"material": "Au2Be", "structure_type": "space group I4/mmm", "space_group": "I4/mmm (139)", "method": "Plane-wave PAW DFT, on a perfect, fully ordered crystal. r²SCAN, PBEsol and RPBE each relaxed it at 0 K within its space group, and searched its primitive cell for a lower electronic or magnetic state. Each keeps its own lattice. The main method is r²SCAN, whose lattice and moments any further method takes, with no such search. Spin–orbit coupling is left out unless it's named. Each film or square line is a flawless single crystal at 295 K, with the bulk's bands, and with walls that are assumed to scatter every electron diffusely. Grain boundaries, liners, surface states and confinement are left out, so the narrowest widths only show that model's limit. It's solved in the relaxation-time approximation, in which each state takes the transport time of the nearest patch of the Fermi surface in the bulk's full Boltzmann solution for scattering by phonons. A mean is over 192 evenly spread orientations, as for long grains in series.", "lab_check": "This model passed its lab check on elemental metals' films. With diffuse faces the main method differed from 16 measured rises in resistivity of thin single-crystal films, of 6 elemental metals and nearly all from one laboratory, by 39% on average (12 too low), where our limit for passing is 50%, and gave about half of the one magnet's. It differed from 12 less certain values by a factor of 1.5 on average. An earlier study of this model missed a stricter limit on more films. Lines are unchecked. No compound has a firm check.", "conventional_cell_by_method": {"r²SCAN": {"a_A": 2.8958, "c_A": 10.2656}, "PBEsol": {"a_A": 2.8986, "c_A": 9.9947}, "RPBE": {"a_A": 2.9398, "c_A": 10.4171}}, "primitive_cell_in_r²SCAN": {"vectors_A": [[-1.4479, 1.4479, 5.1328], [1.4479, -1.4479, 5.1328], [1.4479, 1.4479, -5.1328]], "fractional_sites": [["Au", 0.3583, 0.3583, 0.0], ["Au", 0.6417, 0.6417, 0.0], ["Be", 0.0, 0.0, 0.0]]}, "largest_difference_from_a_fuller_solution_on_the_Cartesian_axes_at_5_to_20_nm_percent": {"r²SCAN": 0.8, "PBEsol": 0.9, "RPBE": 0.8, "r²SCAN with spin–orbit coupling": 0.7}, "widths_nm": [2, 3, 4, 5, 7, 10, 15, 20, 30, 50], "mean_resistivity_uohm_cm": {"r²SCAN": {"bulk": 8.19, "film": [26.8, 21.2, 18.2, 16.4, 14.1, 12.4, 10.9, 10.2, 9.49, 8.94], "line": [50.0, 36.3, 29.3, 25.1, 20.2, 16.5, 13.6, 12.2, 10.8, 9.68]}, "PBEsol": {"bulk": 6.77, "film": [24.7, 19.4, 16.5, 14.7, 12.6, 10.9, 9.51, 8.79, 8.08, 7.52], "line": [48.3, 34.6, 27.7, 23.6, 18.8, 15.1, 12.2, 10.8, 9.37, 8.26]}, "RPBE": {"bulk": 9.13, "film": [28.6, 22.8, 19.6, 17.7, 15.3, 13.4, 12.0, 11.2, 10.5, 9.9], "line": [52.6, 38.3, 31.1, 26.7, 21.6, 17.8, 14.7, 13.3, 11.8, 10.7]}, "r²SCAN with spin–orbit coupling": {"bulk": 9.7, "film": [29.6, 23.6, 20.4, 18.4, 16.0, 14.1, 12.6, 11.8, 11.1, 10.5], "line": [53.9, 39.4, 32.0, 27.5, 22.4, 18.5, 15.4, 13.9, 12.4, 11.3]}}, "least_and_most_of_the_orientations_tried_in_r²SCAN_uohm_cm": {"film": {"5 nm": [14.1, 18.0], "10 nm": [11.4, 13.1], "20 nm": [9.82, 10.6]}, "line": {"5 nm": [22.9, 27.5], "10 nm": [15.4, 17.5], "20 nm": [11.6, 12.6]}}, "by_top_face_in_r²SCAN_uohm_cm": {"(001), with the current along [100]": {"film": {"5 nm": 15.4, "10 nm": 11.9, "20 nm": 9.96}, "line": {"5 nm": 24.1, "10 nm": 16.3, "20 nm": 12.2}}, "(001), with the current at right angles to [100]": {"film": {"5 nm": 15.4, "10 nm": 11.9, "20 nm": 9.96}, "line": {"5 nm": 24.1, "10 nm": 16.3, "20 nm": 12.2}}, "(100), with the current along [010]": {"film": {"5 nm": 18.0, "10 nm": 13.1, "20 nm": 10.5}, "line": {"5 nm": 24.1, "10 nm": 16.3, "20 nm": 12.2}}, "(100), with the current at right angles to [010]": {"film": {"5 nm": 16.7, "10 nm": 12.3, "20 nm": 10.1}, "line": {"5 nm": 23.6, "10 nm": 15.7, "20 nm": 11.8}}, "(110), with the current along [1-10]": {"film": {"5 nm": 15.9, "10 nm": 12.2, "20 nm": 10.1}, "line": {"5 nm": 25.5, "10 nm": 16.4, "20 nm": 12.0}}, "(110), with the current at right angles to [1-10]": {"film": {"5 nm": 14.1, "10 nm": 11.4, "20 nm": 9.82}, "line": {"5 nm": 23.1, "10 nm": 15.4, "20 nm": 11.6}}, "(101), with the current along [010]": {"film": {"5 nm": 17.4, "10 nm": 12.9, "20 nm": 10.5}, "line": {"5 nm": 24.1, "10 nm": 16.3, "20 nm": 12.1}}, "(101), with the current at right angles to [010]": {"film": {"5 nm": 15.4, "10 nm": 12.0, "20 nm": 10.1}, "line": {"5 nm": 23.4, "10 nm": 15.8, "20 nm": 11.9}}, "(111), with the current along [1-10]": {"film": {"5 nm": 16.6, "10 nm": 12.4, "20 nm": 10.2}, "line": {"5 nm": 25.6, "10 nm": 16.5, "20 nm": 12.0}}, "(111), with the current at right angles to [1-10]": {"film": {"5 nm": 15.4, "10 nm": 11.9, "20 nm": 10.0}, "line": {"5 nm": 23.0, "10 nm": 15.5, "20 nm": 11.7}}}, "mean_resistivity_of_a_10_nm_line": {"range_across_methods_as_percent_of_their_mean": 20.0, "over_copper's_in_the_same_functional": {"r²SCAN": 2.03, "PBEsol": 1.88, "RPBE": 2.05, "r²SCAN with spin–orbit coupling": 2.27}}, "mean_resistivity_of_a_5_nm_line": {"range_across_methods_as_percent_of_their_mean": 15.0, "over_copper's_in_the_same_functional": {"r²SCAN": 1.73, "PBEsol": 1.64, "RPBE": 1.73, "r²SCAN with spin–orbit coupling": 1.9}}, "run_times": ["r²SCAN relaxation of the crystal, with a search for lower electronic states, in the DFT code (3 atoms): 310 s on 32 vCPUs (AMD EPYC 9755).", "PBEsol relaxation of the crystal, with a search for lower electronic states, in the DFT code (3 atoms): 274 s on 32 vCPUs (Intel Xeon).", "RPBE relaxation of the crystal, with a search for lower electronic states, in the DFT code (3 atoms): 218 s on 32 vCPUs (AMD EPYC 9755).", "r²SCAN phonons and phonon-limited resistivity, in the DFT code (3 atoms): 3,410 s on 32 vCPUs (Intel Xeon).", "PBEsol phonons and phonon-limited resistivity, in the DFT code (3 atoms): 1,854 s on 32 vCPUs (Intel Xeon).", "RPBE phonons and phonon-limited resistivity, in the DFT code (3 atoms): 1,091 s on 32 vCPUs (AMD EPYC).", "r²SCAN with spin–orbit coupling phonons and phonon-limited resistivity, in the DFT code (3 atoms): 26,330 s on 32 vCPUs (Intel Xeon)."]}